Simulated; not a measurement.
{"formula": "Au2SeCl2", "space_group": "P-1", "property": "spin–orbit splittings at the band edges", "method": {"name": "r²SCAN with spin–orbit coupling", "program": "dft", "known_error": "In our tests on 11 semiconductors with no atom heavier than tellurium, r²SCAN's split-off energies were typically 5% under the measured ones (in Carrier and Wei, arXiv:cond-mat/0403409), while its gaps are usually too narrow, and its spin splittings have had only one test against measurement (Sakano et al., arXiv:1205.3005)."}, "notes": ["The bands, and so the gap, were made self-consistent with spin–orbit coupling, with no atom moved.", "The crystal has an inversion, which with time reversal keeps every level twofold, so no band's spins are split.", "Coordinates of k are in the reciprocal axes of the conventional cell."], "caution": "The crystal's structure or ground state is in some doubt; see the notes after the results.", "values": {"r²SCAN_gap_without_the_coupling_eV": 0.27, "r²SCAN_gap_with_the_coupling_eV": 0.29, "valence_top_at": "zone-boundary point k = (0, 0, 0.5)", "conduction_bottom_at": "near k = (−0.24, 0.33, 0.35)", "valence_spin_splitting_meV": 0, "valence_spin_splitting_coefficient_α_eV_Å": 0, "conduction_spin_splitting_meV": 0, "conduction_spin_splitting_coefficient_α_eV_Å": 0}, "structure": {"cell": {"a": 3.655, "b": 7.216, "c": 9.129, "alpha": 84.2, "beta": 78.15, "gamma": 80.36}, "sites": [["Au", "2i", 0.0791, 0.3645, 0.3428], ["Au", "2i", 0.2341, 0.7496, 0.9927], ["Se", "2i", 0.403, 0.4962, 0.8234], ["Cl", "2i", 0.0768, 0.9722, 0.1784], ["Cl", "2i", 0.4234, 0.7686, 0.4977]], "relaxed_in": "r²SCAN+rVV10", "starting_structure": "a guess, made by putting other elements into another crystal's structure, and relaxing or resizing it with learned potentials"}, "ground_state": {"method": "r²SCAN+rVV10", "program": "dft", "energy_above_hull_meV_per_atom": 0, "magnetic_order": "none"}, "notes_on_the_results": {"notes": ["Without the coupling, neither edge is a threefold level that lies clear of the other bands, so no split-off energy is given.", "The remaining notes are on the crystal's structure and ground state.", "In r²SCAN+rVV10, a gap as narrow as this crystal's is often half the real one, or less."]}, "run_times": {"this_property": ["r²SCAN single point (10 atoms, 48 k-points): 12 s on 4 vCPUs (Intel Xeon).", "r²SCAN single point (10 atoms, 160 k-points): 8 s on 16 vCPUs (Intel Xeon).", "r²SCAN single point with band energies, 2 runs (10 atoms, 108 k-points): 13 s (bands at 67 k-points) and 21 s (bands at 320 k-points) on 16 vCPUs (Intel Xeon).", "r²SCAN single point with band energies (10 atoms, 108 k-points, bands at 15 k-points): 25 s on 4 vCPUs (Intel Xeon).", "r²SCAN+SOC single point with band energies (10 atoms, 80 k-points, with a search for the band edges over many further k-points): 13 s on 16 vCPUs (AMD EPYC).", "Together these used 17 vCPU-minutes."]}}